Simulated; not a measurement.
{"formula": "Sr3Fe2IrO9", "space_group": "P-3m1", "property": "magnetocrystalline anisotropy and orbital moments", "method": {"name": "r²SCAN with spin–orbit coupling, in the projected form, by second variation", "program": "dft", "known_error": "Our tests hardly cover such a crystal, and so don't give its error. r²SCAN has no unique form for spins that can tilt. On 60 random magnets with small cells, in the DFT code but with older PAW data and coarser k-meshes, the spin–orbit part in its multicollinear form, which we trust less, differed from the projected form's by a median of 21%, and had the other sign for 6. In the projected form, second variation came within 10% of self-consistent runs for 56 of the 58 of those that had both."}, "notes": ["These values belong to the calculated collinear order, which may well not be the real one, and another order would have others.", "In the calculated order, spins are opposed in all of the Fe–Fe pairs at 3.81 Å and in none of the Fe–Ir pairs at 4.01 Å. The real crystal's pattern can be another.", "With so heavy an element, second variation can be a third off a self-consistent result.", "With 4d and 5d ions we have set three insulators against measurements, whose sizes are uncertain by a factor of two or three. For SrRu₂O₆ and NaOsO₃ r²SCAN gave the measured easy axis, but a smaller size, by up to about five times, or fifteen with canting left out. For (NH₄)₂ReF₆, with rubidium standing in for its ammonium, it gave about twice the size that a powder's susceptibility suggests, and the other sign.", "The anisotropy is for 0 K, and includes the dipolar energy. We haven't tested the orbital moments against measurements.", "An element's sites are numbered as they come in the structure.", "The remaining notes are on the crystal's structure and ground state.", "The magnetic orders were compared without spin–orbit coupling, which is strong on Ir, and can change which is lowest.", "r²SCAN+U can choose the wrong magnetic order, or give one to a crystal that really has none."], "caution": "The crystal's structure or ground state is in some doubt; see the notes after the results.", "structure": {"cell": {"a": 5.574, "c": 6.841}, "sites": [["Sr", "1a", 0, 0, 0], ["Sr", "2d", "1/3", "2/3", 0.3279], ["Fe", "2d", "1/3", "2/3", 0.8506], ["Ir", "1b", 0, 0, 0.5], ["O", "3e", 0.5, 0, 0], ["O", "6i", 0.1634, 0.8366, 0.6612]], "relaxed_in": "r²SCAN+U (U = 2.5 eV on Fe)", "starting_structure": "a calculated one from the Alexandria database"}, "values": {"anisotropy_constant_MJ_per_m3": 2.79, "anisotropy_energy_meV_per_magnetic_atom": 1.1, "easy_axis": "c", "direction_is_clear_of_the_known_error": null, "orbital_moments_μB": {"spins along c": {"Fe": 0.018, "Ir": -0.005, "O2": 0.012}, "spins along a": {"Fe": 0.017, "Ir": -0.006, "O2": 0.012}}}, "ground_state": {"method": "r²SCAN+U", "program": "dft", "energy_above_hull_meV_per_atom": 0, "magnetic_order": "antiferromagnetic"}, "notes_on_the_results": {"notes": ["These values may be far off, even in sign, since it is an insulator whose Ir has a d orbital of the minority spin that is 52% full.", "Spin–orbit coupling is added to the collinear state by second variation. In r²SCAN the spin moments within atomic spheres are Fe ±3.69, Ir ±1.21, O2 ±0.24 μB. This calculation leaves out the U, so its moments and gap differ from the ground state's. The magnetic atoms are taken to be those of Fe and Ir. Without spin–orbit coupling, and on a rough k-mesh, the gap is about 0.5 eV.", "The easy axis comes out as c. Spins at right angles to it, along a, cost 1.07 meV per magnetic atom more, so K = 2.79 MJ/m³, to within about 0.02 from the k-points and their smearing.", "In meV per magnetic atom, the energy along a less that along c is made of +1.10 from spin–orbit coupling in second variation and −0.04 from the dipolar fields between the atoms (without a sample's shape). Half the change in each element's spin–orbit energy is Sr −0.01, Fe +0.01, Ir +0.92, O +0.00. That splits what two elements cause together equally between them, and would add up to the first part if second order were exact.", "Orbital moments are means over a site's atoms, projected on orthogonalised (Löwdin) atomic orbitals, in second variation, and positive where parallel to the atom's spin.", "The dipolar part is summed over the spin density of the run without spin–orbit coupling. It leaves out each atom's field on itself, taking an atom to be all the points that lie nearest to it.", "In its projected form, r²SCAN sees the spin density only along the direction that is being tested, so a tilt of the spins away from that direction has no exchange field.", "The finest k-mesh has 400 points, with a smearing of 0.05 eV. The directions are compared by their free energies at that smearing. The PAW data and the cutoff, of 627 eV, are the defaults of the DFT code.", "The remaining notes are on the crystal's structure and ground state.", "The crystal has moments on Ir, which has no U, and in our tests on such compounds the gap in r²SCAN+U was typically a third of HSE06's."]}, "run_times": {"this_property": ["r²SCAN single point (30 atoms, 50 k-points, spin-polarised): 33 s on 8 vCPUs (Intel Xeon).", "NumPy and SciPy, dipolar sum over the spin density: 22 s on 8 vCPUs (Intel Xeon).", "r²SCAN single point with force-theorem magnetic anisotropy, continued from the converged state, 2 runs (30 atoms, 50 k-points, spin-polarised): 1.8 min and 5.0 min (400-point k-mesh for the non-self-consistent bands) on 8 vCPUs (Intel Xeon).", "Together these used 62 vCPU-minutes."]}}